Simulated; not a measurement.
{"formula": "Na3GaF6", "space_group": "P2_1/c", "property": "surface energy and band edges", "of": {"face": "(1 0 -1)", "termination": "F, with F at 0.26 Å, F at 0.53 Å and Na at 1.06 Å beneath it as cut"}, "method": {"name": "r²SCAN on a slab, with HSE06 for the band edges that are marked so", "program": "dft", "known_error": "In our tests on ten faces, ionisation energies were on average 0.4 eV off in HSE06 and 0.8 in r²SCAN, and up to 1.1 and 1.7 too low (MgO), and seven faces' affinities 0.3 and 0.4 eV off on average, and up to 0.9 and 1.2; the surface energy is untested."}, "notes": ["The band edges are the crystal's own, and leave out the face's states in the gap.", "The cut breaks 18.0 Na–F (2.27 to 2.60 Å) and 4.5 Ga–F (1.89 Å) bonds per nm², for the two new faces together.", "The slab is bare and stoichiometric. A learned potential (PET-OMat) chose its cut and starting positions, from which r²SCAN relaxed it, with its middle held. A reconstruction may have been missed.", "The remaining notes are on the crystal's structure and ground state.", "The gap of a halide in r²SCAN is typically 25 to 35% too narrow, by our tests."], "caution": "Some of these results are doubtful; see the notes after them.", "values": {"surface_energy_J_per_m2": 0.7, "ionisation_energy_eV": 9.29, "electron_affinity_eV": 2.13, "ionisation_energy_hse06_eV": 10.42, "electron_affinity_hse06_eV": 1.82, "gap_at_face_eV": 5.13, "filled_surface_states_above_valence_top_eV": 1.82, "empty_surface_states_below_conduction_bottom_eV": 0.21, "tensile_surface_stress_averaged_over_directions_N_per_m": 0.9, "outer_atoms_move_out_from_slab_middle_A": {"F": -0.24}}, "structure": {"cell": {"a": 5.418, "b": 5.68, "c": 9.478, "beta": 124.32}, "sites": [["Na", "2a", 0, 0, 0], ["Na", "4e", 0.2255, 0.0613, 0.7449], ["Ga", "2d", 0.5, 0, 0.5], ["F", "4e", 0.1636, 0.1774, 0.4479], ["F", "4e", 0.2608, 0.7232, 0.4281], ["F", "4e", 0.3928, 0.0547, 0.2745]], "relaxed_in": "r²SCAN", "starting_structure": "a calculated one from the Open Quantum Materials Database", "slab": {"atoms": 60, "thickness_A": 16.3, "surface_cell": {"a": 5.68, "b": 7.83, "gamma": 90.0}}}, "ground_state": {"method": "r²SCAN", "program": "dft", "energy_above_hull_meV_per_atom": 0, "magnetic_order": "none"}, "notes_on_the_results": {"notes": ["The gap is wider than any in our tests, so the band edges may be off by more than in those.", "Another cut of this face gives 0.6 J/m²."]}, "run_times": {"this_property": ["The learned potential PET-OMat, first guess at the structure, which DFT may not use (20 atoms): 12 s on 4 vCPUs (AMD EPYC).", "The learned potential PET-OMat, screening and relaxations of candidate slabs, 4 runs (at most 128 atoms): from 2.0 min (1 face) to 17 min (14 faces) on 16 vCPUs (AMD EPYC), summing to 24 min.", "r²SCAN relaxation in a fixed cell, 8 runs (9 k-points, cell with vacuum): from 19 s (40 atoms, 5 steps) to 59 s (60 atoms, 9 steps) on 16 vCPUs (AMD EPYC), summing to 4.1 min.", "r²SCAN single point, 8 runs (cell with vacuum): from 14 s to 28 s (both of those: 40 atoms, 12 k-points) on 16 vCPUs, summing to 2.8 min.", "r²SCAN single point, 7 runs: from 11 s (20 atoms, 60 k-points) to 36 s (40 atoms, 6 k-points, cell with vacuum) on 4 vCPUs, summing to 2.7 min.", "r²SCAN single point with band energies, 4 runs (60 atoms, cell with vacuum): from 48 s (16 k-points, bands at 28 k-points) to 1.7 min (12 k-points, bands at 29 k-points) on 16 vCPUs (AMD EPYC), summing to 4.2 min.", "r²SCAN single point with band energies, 2 runs (20 atoms, bands at 1 k-point): 8 s (24 k-points) and 8 s (36 k-points) on 4 vCPUs (AMD EPYC).", "HSE06 single point, 5 runs: from 14 s (20 atoms, 24 k-points) to 61 s (40 atoms, 6 k-points, cell with vacuum) on 16 vCPUs (AMD EPYC), summing to 4.0 min.", "Together these used 11 vCPU-hours.", "These runs were for 4 cuts of its faces together."]}}